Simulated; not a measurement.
{"material": "amorphous SiO₂/largely crystalline HfO₂ with an oxide layer of Po, at 10.9×10¹⁴ cations/cm²", "family": "thinner and thicker dipole layers between amorphous silica and largely crystalline hafnia", "design": {"dopant": "Po", "codopant": null, "share": 50, "cations": 12}, "added_cations_1e14_per_cm2": {"Po": 10.88}, "method": "Learned potentials made this structure. NEP89 quenched the two films, and PET-MAD relaxed them, and then, with every mass set to 25 u, melted the middle of the stack at 5000 K, held it at 3200 K for 4.5 ps, cooled it to 1400 K in 9 ps and then to 100 K, and relaxed it. r²SCAN at 500 eV (PAW, Γ point, dipole correction) then relaxed it for up to 12 steps, towards 0.12 eV/Å. Atoms tagged 0 stayed where the potentials put them, and those tagged 2 moved as one body. The undoped stacks' and crystalline oxides' values were calculated beforehand in the DFT code, with the same PAW files. A threshold shift is the vacuum step of a blank, which is the same stack with a layer of HfO₂, less this stack's. The blank's layer has as many cations as this one. What HSE06 adds to the blank is taken from a blank with eight. No cell was tested for whether bonds still join the silica to the hafnia.", "check_against_measurements": "At this dose the method failed its check. With La, Al and Y, mean shifts from the blank were 0.37 V off, where predicting no shift gives 0.29, though the three came out in the measured order. From the stack with no layer, which wasn't the check's zero, they were 0.20 V off. The measured values were interpolated or scaled from other doses, and the other elements and quantities are unchecked at this one. No measured shift was compared for Po.", "limits": "There is no silicon channel, gate metal or fixed charge, and the layer was put at the interface by hand. The potentials have no explicit long-range electrostatics. PET-MAD's energies favour large dipoles more than r²SCAN's do, so it probably exaggerates differences between layers. The slab's free faces can set its gap. The melt's height is fixed by an assumed volume for each oxide, which the added thickness mostly repeats.", "note": "This is one small glass. Its step scatters from glass to glass by 0.6 to 1.2 V, depending on the layer, so only the mean of many is a prediction. A state's shares are as the DFT code divides it among the atoms, and another division would give other shares.", "zero_of_the_shifts": "The blank only adds HfO₂ to HfO₂, which should shift nothing, yet its vacuum step lies 0.41 ± 0.05 V from that of the stack with no layer, for an unknown cause. So the zero of these shifts is unsure by about that much, and those from the blank were mostly more negative than the measured ones.", "threshold_shift_of_all_cells_V": {"mean": -0.994, "standard_error": 0.062, "cells": 125, "mean_from_the_stack_with_no_layer": -0.578}, "r2SCAN": {"vacuum_step_hafnia_less_silica_eV": -1.331, "slab_gap_eV": 3.171, "highest_filled_state_shares": {"O": 0.86, "Si": 0.0, "Hf": 0.03, "Po": 0.11}, "lowest_empty_state_shares": {"O": 0.47, "Si": 0.02, "Hf": 0.01, "Po": 0.49}, "threshold_shift_V": 0.302, "largest_force_left_eV_per_angstrom": 0.619, "dopants": {"Po": {"effective_coordination_number": 4.27, "oxygen_bond_angstrom": 2.141, "share_of_its_oxygens_on_Si": 0.32, "share_of_its_oxygens_on_Hf": 0.43}}, "Si_O_Si_bridges": 41, "oxygens_on_one_Si": 14, "O_O_bonds": 0}, "structure_from_the_learned_potentials": {"cell_angstrom": [10.5, 10.5, 31.0], "elements": "O Si O Si O O Si Si O Si O Si O O O O Si O O O O Si Si O O O Si O O O O O Si O O O O Si O O O O Si O O Si Si Si O O O Si O O Si O O O O O O Si Si O O O O O Si Si Si Si O Hf O O Hf O O O Hf Hf O O O Hf O Hf O Hf O O Hf O O O O Hf O O O O O Hf Hf O O Hf Hf O O Hf Hf O Hf O O Hf O O O O O O O O Hf O Hf O Hf O O O O O O Hf O O O Hf Hf Hf O O Po Po O O O O O Po O Po Po O O O O Po O Po O O Po O O O Po O Po O Po O O O O Po", "tags": "001110000111110001010111100110010101011101101011111100110110000000000011112222222112121111212222121111112121222222222121111222211122121211112111111111111111111111111111111111111111", "positions_angstrom": [[10.264, 2.8, 5.361], [2.263, 7.018, 6.906], [9.98, 4.398, 15.848], [3.29, 0.136, 13.476], [6.029, 2.681, 15.662], [3.798, 2.827, 8.151], [10.419, 5.594, 7.401], [8.931, 3.667, 5.87], [3.517, 6.931, 5.903], [2.367, 3.936, 17.412], [0.36, 8.774, 12.981], [4.626, 2.458, 9.553], [7.768, 4.22, 11.238], [4.412, 0.89, 9.933], [2.628, 7.058, 8.486], [5.298, 7.05, 7.727], [6.586, 6.3, 8.319], [6.0, 9.075, 14.0], [7.691, 7.498, 8.384], [8.871, 6.496, 10.476], [1.378, 5.684, 6.723], [9.819, 2.09, 14.275], [1.737, 4.073, 14.197], [8.92, 2.455, 9.747], [0.419, 0.162, 11.041], [4.754, 1.205, 6.209], [3.985, 2.627, 6.546], [6.188, 9.517, 10.887], [8.42, 2.882, 13.966], [5.816, 10.239, 8.18], [1.142, 0.468, 5.992], [1.145, 5.507, 13.692], [9.658, 3.0, 8.432], [3.472, 9.238, 12.658], [2.437, 2.69, 5.998], [7.25, 1.666, 11.661], [10.167, 6.987, 8.178], [7.512, 5.788, 11.044], [6.229, 2.8, 9.498], [7.336, 5.766, 16.052], [7.506, 3.908, 5.084], [1.422, 8.385, 10.38], [5.158, 9.972, 9.694], [3.308, 9.922, 7.302], [9.733, 0.718, 13.378], [5.055, 7.336, 6.139], [0.453, 9.566, 9.851], [9.057, 7.506, 9.228], [6.359, 5.874, 9.863], [8.049, 1.419, 17.936], [9.449, 8.992, 9.686], [7.516, 2.774, 10.539], [1.452, 8.335, 6.398], [1.031, 9.946, 8.398], [2.831, 7.724, 9.949], [3.996, 3.228, 10.847], [5.306, 8.948, 5.916], [4.037, 8.789, 9.771], [8.449, 8.375, 15.571], [5.923, 6.235, 5.274], [10.247, 4.506, 8.584], [1.723, 9.815, 6.976], [6.281, 4.722, 5.845], [6.855, 5.044, 7.334], [4.933, 3.802, 5.917], [8.547, 2.899, 7.253], [9.44, 5.187, 6.18], [0.447, 2.175, 7.846], [0.943, 2.064, 6.277], [4.836, 10.209, 6.874], [4.136, 2.969, 12.442], [0.419, 10.37, 12.658], [1.062, 4.591, 18.272], [4.152, 3.966, 20.355], [0.668, 6.377, 25.853], [0.663, 8.819, 25.914], [9.417, 2.431, 25.491], [2.413, 6.426, 23.894], [4.163, 6.376, 25.851], [2.414, 1.179, 23.91], [2.414, 7.672, 25.483], [5.104, 9.249, 15.895], [5.586, 3.424, 13.051], [9.414, 9.151, 24.101], [4.078, 0.02, 22.21], [5.916, 2.431, 25.492], [2.63, 8.028, 20.144], [5.943, 1.44, 21.747], [9.408, 5.334, 20.306], [2.503, 6.666, 21.766], [5.911, 6.43, 23.893], [9.508, 2.862, 20.19], [0.667, 5.014, 24.376], [2.414, 3.897, 24.094], [7.665, 8.819, 25.916], [0.665, 3.576, 25.91], [7.65, 8.964, 18.396], [9.414, 7.675, 25.484], [7.681, 2.55, 21.973], [5.912, 0.04, 20.307], [7.643, 7.78, 21.969], [7.758, 4.284, 18.38], [4.185, 2.562, 21.92], [9.384, 6.644, 21.792], [4.165, 10.266, 24.392], [0.745, 0.083, 22.188], [9.417, 6.427, 23.897], [0.714, 4.092, 20.56], [7.666, 10.267, 24.394], [5.916, 3.902, 24.097], [7.666, 1.134, 25.869], [2.415, 2.429, 25.492], [0.665, 10.266, 24.393], [9.418, 3.897, 24.093], [7.668, 5.013, 24.373], [0.668, 1.132, 25.869], [4.163, 8.817, 25.912], [9.426, 1.493, 21.772], [4.166, 1.131, 25.868], [2.34, 2.829, 20.245], [4.208, 5.252, 22.194], [0.743, 9.46, 18.013], [4.205, 7.816, 22.12], [5.916, 9.155, 24.105], [7.668, 3.576, 25.907], [5.915, 1.183, 23.91], [5.914, 7.673, 25.483], [5.863, 8.024, 20.207], [7.591, 9.259, 20.514], [6.735, 0.016, 16.183], [4.164, 5.013, 24.375], [2.414, 9.152, 24.101], [7.642, 5.25, 22.214], [9.416, 1.178, 23.911], [2.799, 0.194, 19.86], [7.663, 6.379, 25.847], [9.448, 6.622, 17.425], [2.438, 1.485, 21.74], [0.68, 5.286, 22.236], [4.693, 0.055, 17.565], [4.164, 3.574, 25.908], [7.688, 4.001, 20.49], [4.262, 9.208, 20.632], [5.905, 6.611, 21.755], [0.681, 2.584, 22.062], [3.986, 7.062, 14.424], [2.028, 7.391, 13.174], [0.536, 9.249, 20.459], [5.924, 5.294, 20.202], [3.075, 8.737, 17.065], [1.519, 2.432, 17.315], [7.048, 6.596, 12.366], [2.988, 3.761, 13.209], [4.678, 5.754, 15.83], [2.486, 5.314, 20.319], [5.493, 8.107, 12.327], [1.583, 7.346, 17.591], [3.793, 3.636, 18.184], [4.152, 1.358, 12.811], [9.828, 1.612, 15.834], [7.64, 0.027, 22.25], [6.704, 1.809, 13.708], [5.946, 2.779, 20.116], [2.501, 0.223, 17.725], [2.44, 4.1, 15.693], [3.721, 10.439, 15.017], [6.094, 1.815, 17.498], [3.117, 5.867, 17.217], [1.745, 0.524, 13.332], [0.628, 2.946, 13.9], [9.34, 6.46, 15.352], [5.436, 7.407, 16.756], [8.659, 9.919, 16.935], [9.37, 8.021, 20.212], [9.912, 3.116, 17.382], [0.874, 7.351, 15.684], [0.69, 7.762, 21.978], [9.309, 0.083, 20.309], [3.09, 6.798, 11.289], [7.475, 6.315, 18.014]]}, "structure_after_r2SCAN": {"cell_angstrom": [10.5, 10.5, 31.0], "elements": "O Si O Si O O Si Si O Si O Si O O O O Si O O O O Si Si O O O Si O O O O O Si O O O O Si O O O O Si O O Si Si Si O O O Si O O Si O O O O O O Si Si O O O O O Si Si Si Si O Hf O O Hf O O O Hf Hf O O O Hf O Hf O Hf O O Hf O O O O Hf O O O O O Hf Hf O O Hf Hf O O Hf Hf O Hf O O Hf O O O O O O O O Hf O Hf O Hf O O O O O O Hf O O O Hf Hf Hf O O Po Po O O O O O Po O Po Po O O O O Po O Po O O Po O O O Po O Po O Po O O O O Po", "tags": "001110000111110001010111100110010101011101101011111100110110000000000011112222222112121111212222121111112121222222222121111222211122121211112111111111111111111111111111111111111111", "positions_angstrom": [[10.264, 2.8, 5.361], [2.263, 7.018, 6.906], [9.728, 4.85, 15.32], [3.248, 0.364, 13.385], [6.024, 3.11, 15.548], [3.798, 2.827, 8.151], [10.419, 5.594, 7.401], [8.931, 3.667, 5.87], [3.517, 6.931, 5.903], [2.277, 4.094, 16.916], [0.246, 8.847, 12.829], [4.685, 2.505, 9.486], [7.738, 4.255, 11.191], [4.489, 0.963, 9.95], [2.628, 7.058, 8.486], [5.298, 7.05, 7.727], [6.586, 6.3, 8.319], [5.944, 9.026, 14.01], [7.691, 7.498, 8.384], [8.862, 6.517, 10.48], [1.378, 5.684, 6.723], [9.668, 2.308, 13.887], [1.485, 4.319, 13.741], [8.918, 2.458, 9.756], [0.544, 0.242, 10.994], [4.754, 1.205, 6.209], [3.985, 2.627, 6.546], [6.204, 9.534, 10.872], [8.239, 3.053, 13.685], [5.816, 10.239, 8.18], [1.142, 0.468, 5.992], [0.9, 5.758, 13.228], [9.658, 3.0, 8.432], [3.514, 9.438, 12.659], [2.437, 2.69, 5.998], [7.031, 1.769, 11.597], [10.167, 6.987, 8.178], [7.49, 5.828, 11.038], [6.273, 2.864, 9.359], [7.339, 6.446, 15.525], [7.506, 3.908, 5.084], [1.481, 8.405, 10.408], [5.189, 10.022, 9.698], [3.308, 9.922, 7.302], [9.629, 0.853, 13.136], [5.055, 7.336, 6.139], [0.498, 9.584, 9.862], [9.062, 7.521, 9.225], [6.33, 5.929, 9.872], [7.994, 2.017, 17.517], [9.501, 8.983, 9.731], [7.485, 2.816, 10.473], [1.452, 8.335, 6.398], [1.031, 9.946, 8.398], [2.893, 7.752, 9.915], [4.044, 3.424, 10.647], [5.306, 8.948, 5.916], [4.029, 8.88, 9.732], [8.696, 8.998, 14.957], [5.923, 6.235, 5.274], [10.247, 4.506, 8.584], [1.723, 9.815, 6.976], [6.281, 4.722, 5.845], [6.855, 5.044, 7.334], [4.933, 3.802, 5.917], [8.547, 2.899, 7.253], [9.44, 5.187, 6.18], [0.447, 2.175, 7.846], [0.943, 2.064, 6.277], [4.836, 10.209, 6.874], [3.974, 3.229, 12.235], [0.363, 10.448, 12.598], [1.02, 4.864, 17.712], [4.228, 4.519, 19.738], [0.779, 6.883, 25.148], [0.774, 9.325, 25.209], [9.528, 2.937, 24.787], [2.525, 6.932, 23.189], [4.274, 6.882, 25.146], [2.526, 1.685, 23.205], [2.525, 8.178, 24.778], [5.059, 9.443, 15.811], [5.36, 3.691, 12.977], [9.525, 9.657, 23.396], [4.234, 0.539, 21.441], [6.028, 2.937, 24.787], [2.685, 8.599, 19.358], [6.035, 1.944, 21.083], [9.474, 5.859, 19.606], [2.605, 7.224, 21.058], [6.022, 6.936, 23.188], [9.586, 3.379, 19.491], [0.778, 5.52, 23.671], [2.526, 4.403, 23.39], [7.776, 9.325, 25.211], [0.776, 4.082, 25.206], [7.7, 9.287, 17.758], [9.526, 8.181, 24.78], [7.757, 3.068, 21.263], [6.118, 0.619, 19.572], [7.749, 8.296, 21.339], [7.885, 4.778, 17.706], [4.322, 3.095, 21.249], [9.502, 7.161, 21.113], [4.276, 10.772, 23.687], [0.84, 0.581, 21.484], [9.528, 6.933, 23.192], [0.8, 4.595, 19.893], [7.777, 10.773, 23.69], [6.027, 4.408, 23.392], [7.777, 1.64, 25.164], [2.526, 2.935, 24.787], [0.776, 10.772, 23.688], [9.53, 4.403, 23.388], [7.779, 5.519, 23.669], [0.779, 1.638, 25.164], [4.274, 9.323, 25.208], [9.514, 1.978, 21.077], [4.277, 1.637, 25.163], [2.476, 3.413, 19.647], [4.294, 5.781, 21.485], [0.79, 9.972, 17.33], [4.288, 8.36, 21.316], [6.027, 9.661, 23.4], [7.78, 4.082, 25.202], [6.026, 1.689, 23.205], [6.025, 8.179, 24.778], [6.01, 8.561, 19.536], [7.729, 9.748, 19.898], [6.648, 0.391, 15.924], [4.276, 5.519, 23.67], [2.525, 9.658, 23.396], [7.749, 5.768, 21.517], [9.527, 1.684, 23.206], [2.702, 0.768, 19.275], [7.774, 6.885, 25.142], [9.541, 7.191, 16.788], [2.543, 1.991, 21.065], [0.778, 5.809, 21.529], [4.567, -0.106, 17.619], [4.275, 4.08, 25.203], [7.778, 4.529, 19.84], [4.379, 9.782, 19.755], [5.991, 7.166, 21.077], [0.751, 3.076, 21.352], [4.046, 6.865, 13.989], [1.992, 7.548, 13.033], [0.658, 9.764, 19.776], [6.036, 5.815, 19.519], [3.032, 8.93, 16.113], [1.567, 2.574, 17.087], [7.038, 6.638, 12.363], [2.766, 4.093, 12.789], [4.778, 5.876, 15.567], [2.575, 5.893, 19.58], [5.444, 8.123, 12.292], [1.709, 7.662, 16.971], [3.824, 4.0, 17.501], [3.853, 1.639, 12.587], [9.789, 1.989, 15.471], [7.755, 0.542, 21.567], [6.467, 2.081, 13.6], [6.015, 3.29, 19.353], [2.484, 0.644, 17.097], [2.126, 4.222, 15.241], [3.956, 10.936, 14.852], [6.03, 2.059, 17.279], [3.027, 6.128, 16.606], [1.635, 0.505, 13.489], [0.41, 3.18, 13.352], [9.304, 6.913, 14.738], [5.382, 7.555, 16.61], [8.741, 10.369, 16.379], [9.468, 8.53, 19.547], [9.589, 3.653, 16.937], [0.944, 7.561, 15.083], [0.813, 8.293, 21.282], [9.403, 0.593, 19.596], [3.224, 6.867, 11.233], [7.593, 6.945, 17.494]]}, "run_times": ["melt and quench of 2 cells with the learned potential PET-MAD, 64 runs (180 atoms): 2,282 to 5,614 s each on 4 vCPUs (AMD EPYC, Intel Xeon).", "r²SCAN relaxation, 125 runs (180 atoms): 620 to 2,383 s each on 16 vCPUs (AMD EPYC, Intel Xeon).", "HSE06 single point, 4 runs (180 atoms): 995 to 1,113 s each on 16 vCPUs (AMD EPYC)."]}